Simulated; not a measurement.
{"formula": "CeFe2Al10", "space_group": "Cmcm", "property": "relaxed structure and formation energy", "method": {"name": "r²SCAN", "program": "dft", "known_error": "On magnetic metals in our tests, it missed measured formation enthalpies by 0.08 eV per atom and volumes by 2% on average."}, "notes": ["A learned potential took the relaxation's first steps, and DFT finished it. No distortion of lower symmetry was looked for, except any that an order of spins or orbitals brings, so the crystal may be unstable against one.", "The hull is built from a list of measured and predicted phases of these elements, in the same method. Most of those were relaxed by a learned potential and then loosely by DFT, which in a few left the potential's cell as it was.", "In our tests the cohesive energies of 22 transition metals missed by 0.4 eV per atom on average, and a compound carries its elements' errors in proportion.", "The states at the Fermi level are averaged over about 0.1 eV.", "A label such as Al1 counts that element's sites, in the structure's order.", "The formation energy is relative to fcc Ce, ferromagnetic bcc Fe and fcc Al.", "Our list of phases has no other structure of this formula, so none was compared.", "r²SCAN leaves the 4f electron of trivalent Ce at the Fermi level, which can make an insulator a metal. A partly filled 4f shell has several states in r²SCAN, and a calculation can end in one that is up to 0.1 eV per atom above the lowest. r²SCAN puts the magnetic metals Cr, Fe and Co too low in energy beside many of their compounds, so one that has been made can seem unstable, most of all where that element is among its competing phases. In our tests, the formation energies of CoSb, Co₂P, Zr₂Co, HfCo₂, FeGe, FeSi and Cr₃Si lay about 0.1 to 0.2 eV per atom above measured ones, but those of Pt's alloys with Cr or Fe (CrPt₃, FePt, FePt₃ and Fe₃Pt) lay about as far below.", "r²SCAN can give a metal moments that are too large, or that the real one lacks, and can choose the wrong order.", "The moment on Ce is the spin alone, without the orbital moment, which opposes the spin and is usually larger."], "structure": {"cell": {"a": 8.914, "b": 10.153, "c": 8.966}, "sites": [["Ce", "4c", 0, 0.1228, 0.25], ["Fe", "8d", 0.25, 0.25, 0], ["Al", "8e", 0.2278, 0, 0], ["Al", "8f", 0, 0.1624, 0.5987], ["Al", "8f", 0, 0.3769, 0.0532], ["Al", "8g", 0.1489, 0.6276, 0.25], ["Al", "8g", 0.2301, 0.3608, 0.25]], "relaxed_in": "r²SCAN", "before_relaxation": {"source": "a calculated one from the Materials Project", "space_group": "Cmcm", "cell": {"a": 8.869, "b": 10.148, "c": 8.923}, "sites": [["Ce", "4c", 0, 0.1232, 0.25], ["Fe", "8d", 0.25, 0.25, 0], ["Al", "8e", 0.2284, 0, 0], ["Al", "8f", 0, 0.1618, 0.5985], ["Al", "8f", 0, 0.3759, 0.0511], ["Al", "8g", 0.1496, 0.6288, 0.25], ["Al", "8g", 0.2293, 0.3607, 0.25]]}}, "values": {"formation_energy_eV_per_atom": -0.302, "energy_above_hull_meV_per_atom": 0, "cohesive_energy_eV_per_atom": 4.09, "band_gap_eV": 0.0, "states_at_fermi_level_per_eV_per_atom": 0.25, "unenhanced_sommerfeld_coefficient_mJ_per_K2_per_mol_of_atoms": 0.58, "density_g_per_cm3": 4.27, "volume_Å3_per_atom": 15.6, "magnetic_order": "antiferromagnetic", "kind_of_order_is_decided_in_this_method": true, "net_moment_μB_per_formula_unit": 0.0, "dimensions_of_bonding": 3, "is_polar": false, "nearest_neighbours_Å": {"Fe–Al": 2.51, "Al–Al": 2.57, "Ce–Al": 3.13}, "neighbours": {"Ce": "16 Al at 3.13 to 3.59 Å and 4 Fe at 3.41 Å", "Fe": "10 Al at 2.51 to 2.72 Å and 2 Ce at 3.41 Å [icosahedron]", "Al1": "2 Fe at 2.55 Å, 8 Al at 2.68 to 2.81 Å and 2 Ce at 3.27 Å [distorted icosahedron]", "Al2": "2 Fe at 2.56 Å, 8 Al at 2.57 to 2.85 Å and 2 Ce at 3.15 and 3.20 Å [distorted icosahedron]", "Al3": "8 Al at 2.57 to 3.03 Å, 2 Fe at 2.62 Å and 1 Ce at 3.13 Å", "Al4": "9 Al at 2.60 to 3.03 Å, 2 Fe at 2.72 Å and 1 Ce at 3.13 Å", "Al5": "2 Fe at 2.51 Å, 8 Al at 2.60 to 2.80 Å and 2 Ce at 3.17 and 3.59 Å"}, "lowest_mixture_of_other_formulas": [{"formula": "CeFe2Al8", "space_group": "Pbam", "share_of_atoms": 0.846, "formation_energy_eV_per_atom": -0.351, "structure_is_from": "the Materials Project"}, {"formula": "Al", "share_of_atoms": 0.154}], "energy_above_that_mixture_meV_per_atom": -5}, "measured": ["Measurements find no magnetic order, down to 0.045 K, by muon spin relaxation, on a polycrystal (Adroja et al., arXiv:1306.0223, 2013).", "The measured Sommerfeld coefficient is 14 mJ/K² per mole of formula units, towards 0 K, from the heat capacity, on a polycrystal (quoted by Terashima et al., arXiv:2208.14630, 2022).", "Measured: Sommerfeld coefficient 1.08 mJ/(K² mol of atoms) (towards 0 K, from the heat capacity, on a polycrystal).", "Measured on CeFe2Al10 (phase not stated): optical gap 0.06 eV (single crystal, 10 K, c-f hybridization gap, from shoulder or peak in optical conductivity, approximate, polarized optical reflectivity)."], "notes_on_the_results": {"notes": ["The relaxed crystal is itself among the listed phases, one from the Materials Project, and the Materials Project or the COD lists a sample in its space group."]}, "run_times": {"relaxation_and_ground_state": ["The learned potential PET-OMat, first guess at the structure, which DFT may not use (26 atoms): 6 s on 4 vCPUs (AMD EPYC).", "r²SCAN single point (26 atoms, 32 k-points, spin-polarised): 1.7 min on 4 vCPUs (AMD EPYC).", "r²SCAN single point, 27 runs: from 12 s (26 atoms, 128 k-points, light settings) to 6.5 min (52 atoms, 120 k-points, spin-polarised) on 16 vCPUs (AMD EPYC), summing to 55 min.", "r²SCAN relaxation, 4 runs (spin-polarised): from 2.7 min (26 atoms, 108 k-points, 6 steps) to 14 min (52 atoms, 54 k-points, 5 steps) on 16 vCPUs (AMD EPYC), summing to 38 min.", "r²SCAN single point with band energies (52 atoms, 120 k-points, bands at 63 k-points, spin-polarised): 7.8 min on 16 vCPUs (AMD EPYC).", "Together these used 27 vCPU-hours."]}}